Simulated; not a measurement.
{"material": "amorphous Ta₅₀Hf₂₈Al₂₂ oxide", "nominal_atomic_percent": {"Al": 7.01, "Hf": 8.92, "O": 68.15, "Ta": 15.92}, "how_its_cells_were_made": "The learned potential PET-MAD-S 1.6 cooled 6 melts of about 100 atoms (starting temperature 4200 to 4400 K) at 92 to 98 K/ps, with its pressure corrected to DFT's, to 45% of their starting temperature, and then to 300 K in a few ps. VASP, in r²SCAN+rVV10 without spin, then relaxed each glass's atoms and volume at 0 K. Springs kept the hot anions from pairing. So fast a quench leaves more disorder than a real glass has, and the composition may really crystallise or unmix.", "cell": "Number 5 of 6. One cell's values scatter about the glass's.", "atoms_in_the_cell": {"Al": 7, "Hf": 9, "O": 66, "Ta": 15}, "structure": {"method": "A learned potential's quench, last relaxed in r²SCAN+rVV10 by our DFT code.", "cubic_cell_side_angstrom": 10.605, "positions_angstrom": {"Al": [[8.46, 10.37, 6.12], [9.4, 8.89, 4.12], [2.11, 5.69, 0.11], [10.48, 9.8, 10.05], [1.2, 9.26, 2.6], [1.37, 1.15, 0.88], [7.05, 6.44, 8.72]], "Hf": [[5.24, 6.66, 0.64], [6.44, 1.59, 8.7], [9.82, 5.27, 8.04], [2.99, 8.95, 10.56], [3.86, 8.27, 3.7], [3.63, 5.0, 3.23], [6.68, 0.53, 3.07], [9.68, 1.71, 7.93], [6.97, 6.94, 5.6]], "O": [[10.21, 3.34, 9.09], [9.43, 5.48, 3.04], [5.01, 6.99, 5.05], [2.32, 9.9, 3.86], [4.06, 9.05, 5.82], [2.37, 6.63, 4.05], [8.21, 2.02, 9.58], [8.53, 5.73, 9.71], [3.29, 2.83, 7.99], [3.03, 0.23, 9.52], [3.23, 4.51, 5.16], [7.46, 5.09, 4.89], [5.94, 7.27, 7.47], [10.29, 5.85, 5.9], [4.97, 0.54, 7.63], [6.97, 9.39, 2.19], [0.12, 1.94, 1.94], [1.19, 8.79, 9.34], [5.04, 2.64, 9.96], [4.62, 6.69, 2.59], [4.94, 8.7, 0.69], [9.05, 2.87, 3.94], [8.73, 3.88, 1.08], [8.11, 7.76, 4.28], [2.97, 0.95, 1.79], [6.23, 1.32, 4.9], [6.86, 9.41, 6.08], [9.3, 3.58, 6.69], [7.19, 6.44, 1.48], [0.81, 4.65, 4.22], [3.13, 4.54, 9.78], [2.58, 8.29, 2.01], [4.87, 10.19, 3.75], [1.92, 10.02, 7.01], [9.79, 9.07, 5.93], [10.37, 10.19, 3.16], [6.05, 3.33, 7.66], [2.17, 2.53, 0.09], [5.74, 5.43, 9.53], [3.57, 1.11, 5.68], [3.29, 6.92, 10.56], [1.12, 9.95, 0.91], [2.01, 7.31, 6.61], [3.79, 8.45, 8.61], [0.8, 5.21, 9.71], [6.41, 0.1, 10.05], [1.3, 1.74, 4.28], [3.86, 5.6, 7.38], [8.18, 1.17, 1.79], [3.57, 2.9, 3.13], [7.81, 0.9, 7.33], [9.92, 1.07, 5.9], [10.52, 1.03, 10.22], [0.21, 7.93, 3.45], [6.72, 7.69, 9.91], [2.05, 5.23, 1.85], [1.26, 4.5, 7.34], [8.93, 9.26, 0.1], [10.55, 6.61, 1.13], [10.3, 7.2, 8.08], [8.39, 10.59, 4.3], [1.18, 1.76, 7.97], [8.02, 6.06, 7.29], [4.61, 4.42, 1.44], [9.99, 10.14, 8.25], [5.55, 1.65, 1.83]], "Ta": [[1.6, 3.47, 9.03], [7.05, 9.25, 0.32], [0.64, 6.15, 2.92], [9.19, 4.51, 4.96], [2.89, 0.8, 7.76], [8.81, 5.75, 1.01], [0.49, 8.71, 7.43], [4.16, 2.58, 1.08], [10.06, 1.29, 4.0], [1.79, 5.49, 5.82], [9.2, 2.12, 0.66], [4.1, 7.55, 7.09], [4.64, 4.22, 8.47], [5.36, 10.56, 5.81], [2.99, 1.13, 3.87]]}}, "density": {"method": "The volume that VASP's r²SCAN+rVV10 gave after the learned potential's quench.", "known_error": "It was 4% from the measured density (root mean square) in 45 oxide glasses and dense films.", "g_per_cm3": 7.75}, "thermal_conductivity": {"method": "Calculated by the harmonic theory of Allen and Feldman, in r²SCAN+rVV10 without spin, by our plane-wave PAW DFT code. That relaxed the cell's atoms again at its volume, to 0.003 eV/Å, and found its force constants by perturbation theory, at 500 eV and Γ. They were interpolated to 4×4×4 wavevectors, with the long-ranged forces of the Born charges. A mode's diffusivity sums its couplings to the others by the heat flux, and we gave that sum's delta function a Gaussian's standard deviation of 1.3 meV, which is four spacings of the lower half of the modes. The modes have Bose–Einstein statistics, and the structure is frozen at every temperature. Anharmonicity, the long free paths of sound waves, any electrons' heat and a film's interfaces are left out.", "known_error": "It usually reads low, and it failed its check on films. For about 55 bulk oxide glasses at room temperature, it gave a median 0.8 of the measured value, and 0.65 to 1.1 for eight in ten. About a quarter of those were measured as diffusivities, which we multiplied by our own heat capacities. For 19 oxide and nitride films the median was 0.8 too, but that range was 0.5 to 1.6, and it predicted the changes between one laboratory's films no better than assuming none. In–Zn and In–Ga–Zn oxides read 0.45 to 0.75, and no oxide of Hf or Zr could be checked. Other temperatures are nearly unchecked, and the cold values can be much lower still, as Si₃N₄'s was at 100 K.", "at_300_k_w_per_m_k": 0.793, "along_x_y_and_z_at_300_k_w_per_m_k": [0.779, 0.753, 0.847], "by_temperature_w_per_m_k": {"100 K": 0.371, "150 K": 0.52, "200 K": 0.637, "250 K": 0.726, "300 K": 0.793, "400 K": 0.88, "500 K": 0.931, "600 K": 0.963}}, "dielectric_response": {"method": "Perturbation theory in r²SCAN+rVV10 by our DFT code, on a shifted 2×2×2 mesh, with the ions' part from the harmonic modes at Γ. One soft mode can dominate that part in a cell.", "known_error": "These weren't themselves checked against measurements. In 356 oxide cells both constants were a median 2% above those of a method in VASP, whose static constant erred by about 25% against measured oxides. That one was 1.6 to 1.8 times too high for five of nine films with much La or Zr, and only 0.4 to 0.6 of the four highest measured constants, those of Nb₂O₅, SrTa₂O₆, LaLuO₃ and a bismuth borate.", "electronic_dielectric_constant": 4.19, "static_dielectric_constant": 19.7, "mean_born_charges_e": {"Al": 3.12, "Hf": 5.31, "O": -2.37, "Ta": 5.79}}, "run_times": ["r²SCAN+rVV10 relaxation, perturbation theory with a field and Allen–Feldman sums in our DFT code (97 atoms): 593 s on 16 vCPUs (AMD EPYC)."]}